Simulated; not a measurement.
{"formula": "Zr5Ru6Sb", "space_group": "Immm", "property": "relaxed structure and formation energy", "method": {"name": "r²SCAN", "program": "our DFT code", "known_error": "On alloys and other crystals with few anions or none in our tests, it missed measured formation enthalpies by 0.05 eV per atom and volumes by 1.5% on average. Its competing phases and elements may have used any of our builds. Put on one zero, their energies agreed within 0.13 meV per atom in nine of ten, but about one magnetic run in fifty ended in another state."}, "notes": ["A learned potential took the relaxation's first steps, and DFT finished it. No distortion of lower symmetry was looked for, except any that an order of spins or orbitals brings, so the crystal may be unstable against one.", "The values with spin–orbit coupling rest on a further run, with no atom moved. All the others leave it out.", "The hull is built from a list of measured and predicted phases of these elements, in the same method. Most of those were relaxed by a learned potential and then loosely by DFT, which in a few left the potential's cell as it was.", "In our tests the cohesive energies of 22 transition metals missed by 0.4 eV per atom on average, and a compound carries its elements' errors in proportion.", "The states at the Fermi level are averaged over about 0.1 eV.", "A label such as Zr1 counts that element's sites, in the structure's order.", "The formation energy is relative to ω-Zr (lower in r²SCAN than its usual form), hcp Ru and rhombohedral Sb.", "Our list of phases has no other structure of this formula, so none was compared."], "structure": {"cell": {"a": 4.587, "b": 6.489, "c": 13.815}, "sites": [["Zr", "2a", 0, 0, 0], ["Zr", "4i", 0, 0, 0.3372], ["Zr", "4j", 0.5, 0, 0.1685], ["Ru", "4h", 0, 0.2525, 0.5], ["Ru", "8l", 0, 0.2495, 0.1663], ["Sb", "2d", 0.5, 0, 0.5]], "relaxed_in": "r²SCAN", "before_relaxation": {"source": "a guess, made by putting other elements into another crystal's structure, and relaxing or resizing it with learned potentials", "space_group": "Immm", "cell": {"a": 4.593, "b": 6.509, "c": 13.8}, "sites": [["Zr", "2a", 0, 0, 0], ["Zr", "4i", 0, 0, 0.3363], ["Zr", "4j", 0.5, 0, 0.1675], ["Ru", "4h", 0, 0.2501, 0.5], ["Ru", "8l", 0, 0.2509, 0.1656], ["Sb", "2d", 0.5, 0, 0.5]]}}, "values": {"formation_energy_eV_per_atom": -0.644, "energy_above_hull_meV_per_atom": 40, "cohesive_energy_eV_per_atom": 6.38, "band_gap_eV": 0.0, "states_at_fermi_level_per_eV_per_atom": 0.43, "unenhanced_sommerfeld_coefficient_mJ_per_K2_per_mol_of_atoms": 1.01, "density_g_per_cm3": 9.57, "volume_Å3_per_atom": 17.13, "magnetic_order": "none", "formation_energy_with_spin_orbit_eV_per_atom": -0.642, "band_gap_with_spin_orbit_eV": 0.0, "states_at_fermi_level_with_spin_orbit_per_eV_per_atom": 0.43, "dimensions_of_bonding": 3, "is_polar": false, "nearest_neighbours_Å": {"Zr–Ru": 2.78, "Ru–Sb": 2.81}, "neighbours": {"Zr1": "8 Ru (4 at 2.80 and 4 at 2.81 Å), 2 Sb at 3.24 Å and 4 Zr at 3.27 Å", "Zr2": "8 Ru (2 at 2.78, 4 at 2.81 and 2 at 2.86 Å), 2 Sb at 3.21 Å and 4 Zr (2 at 3.25 and 2 at 3.27 Å)", "Zr3": "8 Ru (2 at 2.80, 4 at 2.81 and 2 at 2.83 Å) and 6 Zr (2 at 3.25 and 4 at 3.27 Å)", "Ru1": "6 Zr (2 at 2.78, 2 at 2.80 and 2 at 2.83 Å), 2 Sb at 2.82 Å and 6 Ru (1 at 3.21, 4 at 3.25 and 1 at 3.28 Å)", "Ru2": "7 Zr (1 at 2.80, 5 at 2.81 and 1 at 2.86 Å), 1 Sb at 2.81 Å and 6 Ru (1 at 3.24, 3 at 3.25 and 2 at 3.26 Å)", "Sb": "8 Ru (4 at 2.81 and 4 at 2.82 Å) and 6 Zr (4 at 3.21 and 2 at 3.24 Å)"}, "lowest_mixture_of_other_formulas": [{"formula": "ZrRu", "space_group": "Pm-3m", "share_of_atoms": 0.667, "formation_energy_eV_per_atom": -0.72, "structure_is_from": "the Materials Project"}, {"formula": "Zr2Ru3Sb2", "space_group": "R3m", "share_of_atoms": 0.292, "formation_energy_eV_per_atom": -0.698, "structure_is_from": "OQMD"}, {"formula": "Ru", "share_of_atoms": 0.042}], "energy_above_that_mixture_meV_per_atom": 40}, "repeats": [{"of": "relaxation and ground state", "report": ["VASP relaxed Zr₅Ru₆Sb again in r²SCAN, from our DFT code's structure but with its own starting spins, with VASP's own PAW files and energies of the elements. Our DFT code's values are in brackets.", "It has space group Immm, with a = 4.589 Å (4.587 Å), b = 6.489 Å (6.489 Å), c = 13.814 Å (13.815 Å), and no atom shifted by more than 0.001 Å within the cell.", "Formation energy: −0.642 eV per atom (−0.644).", "Volume: 17.14 Å³ per atom (17.13).", "Gap: 0.00 eV (0.00)."], "run_times": {"this_calculation": ["The learned potential PET-OMat, finite-difference Hessian to precondition DFT's relaxation, 2 runs (12 atoms): 8 to 9 s each on 4 vCPUs (AMD EPYC)."]}}], "notes_on_the_results": {"notes": ["The relaxed crystal is itself among the listed phases, one built by analogy with a form of Zr₅Ru₆Al.", "No lower state came from starting with parallel spins."]}, "run_times": {"relaxation_and_ground_state": ["The learned potential PET-MAD, first guess at the structure, which DFT may not use (12 atoms): 11 s on 4 vCPUs (AMD EPYC).", "Our DFT code, r²SCAN single point, 4 runs (12 atoms): from 12 s (160 k-points, light settings) to 24 s (160 k-points, spin-polarised, light settings) on 4 vCPUs (AMD EPYC), summing to 78 s.", "Our DFT code, r²SCAN single point (12 atoms, 480 k-points): 12 s on 16 vCPUs (AMD EPYC).", "Our DFT code, r²SCAN relaxation (12 atoms, 192 k-points, 4 steps): 11 s on 16 vCPUs (AMD EPYC).", "Our DFT code, r²SCAN single point with band energies (12 atoms, 240 k-points, bands at 193 k-points): 16 s on 16 vCPUs (AMD EPYC).", "Our DFT code, r²SCAN single point with density of states (12 atoms, 135 k-points, 1,080-point k-mesh for the density of states): 11 s on 16 vCPUs (AMD EPYC).", "Our DFT code, r²SCAN+SOC single point with density of states (12 atoms, 135 k-points, 1,080-point k-mesh for the density of states): 42 s on 16 vCPUs (AMD EPYC).", "Together these used 30 vCPU-minutes."]}}